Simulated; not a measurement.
{"formula": "Mn6NiPdN2", "space_group": "P4/mmm", "property": "electric field gradients and quadrupole couplings", "method": {"name": "r²SCAN", "program": "our DFT code", "known_error": "In our tests on 74 crystals, none a known magnet or with a U, 83 quadrupole couplings lay typically 10% from the measured ones, but small ones can be far off, and in four salts with nearly degenerate d orbitals Fe's Mössbauer splittings were mostly 1.6 to 3 times too large."}, "notes": ["The gradients are for atoms at rest. Vzz is the tensor's principal value of largest size. A coupling is the size of eQVzz/h, for the isotope's tabulated quadrupole moment Q (Stone, IAEA, INDC(NDS)-0833, 2021). A site's number counts its element's sites in the structure's order.", "The gradient at Ni is less sure than the known error says. In our repeats of gradients over 0.3 × 10²¹ V/m² that passed our other checks, our DFT code's and VASP's sizes differed by over a quarter at 17 of 48 sites of Ni and 12 of 44 of Ir, against 4% of all others.", "The gradients are those of the magnetic state, whose order, uneven filling of the orbitals or slight distortion can give a site a gradient or an asymmetry that the structure's symmetry forbids. Where it makes a site's atoms differ, the largest is given. An NQR line leaves out the hyperfine field of that order, which would split it.", "The remaining notes are on the crystal's structure and ground state.", "r²SCAN can give a metal moments that are too large, or that the real one lacks, and can choose the wrong order.", "r²SCAN's large moments on Mn made several metals' volumes over 5% too large in our tests."], "caution": "Some of these results are doubtful; see the notes after them.", "structure": {"cell": {"a": 3.95, "c": 7.777}, "sites": [["Mn", "1a", 0, 0, 0], ["Mn", "1b", 0, 0, 0.5], ["Mn", "4i", 0, 0.5, 0.2405], ["Ni", "1c", 0.5, 0.5, 0], ["Pd", "1d", 0.5, 0.5, 0.5], ["N", "2g", 0, 0, 0.2488]], "relaxed_in": "r²SCAN", "starting_structure": "a calculated one, made by putting other elements into a structure from the Materials Project or the Crystallography Open Database and relaxing it with the learned potential PET-OMat"}, "values": {"sites": {"Mn1": {"Vzz_1e21_V_per_m2": -6.54, "asymmetry": 0.0, "Vzz_axis": "along c (towards a neighbouring N)", "isotope": "55Mn", "quadrupole_coupling_size_MHz": 52.2, "highest_NQR_line_MHz": 15.7}, "Mn2": {"Vzz_1e21_V_per_m2": -7.14, "asymmetry": 0.0, "Vzz_axis": "along c (towards a neighbouring N)", "isotope": "55Mn", "quadrupole_coupling_size_MHz": 57.0, "highest_NQR_line_MHz": 17.1}, "Mn3": {"Vzz_1e21_V_per_m2": -6.82, "asymmetry": 0.15, "Vzz_axis": "at right angles to c (towards a neighbouring N)", "isotope": "55Mn", "quadrupole_coupling_size_MHz": 54.4, "highest_NQR_line_MHz": 16.2}, "Ni": {"Vzz_1e21_V_per_m2": -0.65, "asymmetry": 0.0, "isotope": "61Ni", "quadrupole_coupling_size_MHz": 2.55, "highest_NQR_line_MHz": 1.28}, "Pd": {"Vzz_1e21_V_per_m2": null}, "N": {"Vzz_1e21_V_per_m2": -0.5, "asymmetry": 0.41, "isotope": "14N", "quadrupole_coupling_size_MHz": 0.249, "highest_NQR_line_MHz": 0.212}}}, "ground_state": {"method": "r²SCAN", "program": "our DFT code", "energy_above_hull_meV_per_atom": 27, "magnetic_order": "ferrimagnetic"}, "notes_on_the_results": {"notes": ["In 10²¹ V/m², Vzz comes out as −0.86 (asymmetry 0.00) at Pd. That isn't given as a value, since it's what is left of large parts that cancel, on which our codes have disagreed.", "By Löwdin's projections, Mn1's d orbitals hold 5.65 electrons, and dxy + dx²−y² − (dxz + dyz)/2 − dz² is +0.19, with z along the axis of Vzz; Mn2's d orbitals hold 5.54 electrons, and dxy + dx²−y² − (dxz + dyz)/2 − dz² is +0.09, with z along the axis of Vzz; Mn3's d orbitals hold 5.56 electrons, and dxy + dx²−y² − (dxz + dyz)/2 − dz² is +0.04, with z along the axis of Vzz. These counts move charge from anions to cations, so they compare only between sites with like neighbours, and to about 0.03 electron. A positive imbalance makes Vzz more positive, but uneven p orbitals, which aren't counted, often outweigh it.", "At Ni and N, a coarser mesh of k-points may change the gradient by up to a quarter, or by 0.04 × 10²¹ V/m² where it is small.", "The remaining notes are on the crystal's structure and ground state.", "In its magnetic order, a distortion shifts atoms by up to 0.05 Å, which is averaged out in the structure that is given."]}, "run_times": {"this_property": ["Our DFT code, r²SCAN single point with electric field gradients, 2 runs (10 atoms, spin-polarised): 51 s (1,536 k-points) and 2.6 min (3,150 k-points) on 16 vCPUs (AMD EPYC).", "Our DFT code, r²SCAN single point (10 atoms, 810 k-points, spin-polarised): 38 s on 16 vCPUs (AMD EPYC).", "Together these used 66 vCPU-minutes."]}}